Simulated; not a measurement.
{"formula": "Hf3ZrS8", "space_group": "R-3m", "property": "large polarons", "method": {"name": "r²SCAN+rVV10, by Fröhlich's model and Feynman's solution of it, from the band masses, the Born charges and the vibrations at Γ, with the response to a field in r²SCAN", "program": "dft", "known_error": "In our tests on six simple semiconductors and halides, the electrons' coupling lay within 20% of the value that follows from measurements in five (listed by Devreese, arXiv:cond-mat/0004497) and was half of it in CuCl (whose measured phonon we took from memory), and holes, edges of d or f bands and compounds of Pb, Bi or Po weren't tested."}, "notes": ["Spin–orbit coupling is left out. Where an edge is made of the levels of Hf, other than s levels, it can change that carrier's mass severalfold, and the other values change with the mass.", "Masses are in electron masses, at the polar phonons' energy from each band edge, and α is the Fröhlich coupling. The model leaves out short-range forces, which can trap a carrier whatever its α.", "Here k is in the reciprocal vectors of the cell that is given.", "The remaining notes are on the crystal's structure and ground state.", "The gap in r²SCAN+rVV10 is typically 20 to 30% too narrow, by our tests."], "caution": "Some of these results are doubtful; see the notes after them.", "values": {"electron_frohlich_coupling": 1.37, "electron_polaron_binding_meV": 50, "electron_polaron_mass_m_e": 0.69, "hole_frohlich_coupling": 1.77, "hole_polaron_binding_meV": 67, "hole_polaron_mass_m_e": 1.2, "mean_longitudinal_polar_phonon_meV": 36}, "structure": {"cell": {"a": 7.289, "c": 18.011}, "sites": [["Hf", "9d", 0.5, 0, 0.5], ["Zr", "3b", 0, 0, 0.5], ["S", "6c", 0, 0, 0.2463], ["S", "18h", 0.1653, 0.8347, 0.0868]], "relaxed_in": "r²SCAN+rVV10", "starting_structure": "a calculated one from the Alexandria database"}, "ground_state": {"method": "r²SCAN+rVV10", "program": "dft", "energy_above_hull_meV_per_atom": 8, "magnetic_order": "none"}, "notes_on_the_results": {"notes": ["ε∞ is 7.38 and ε₀ is 26.6, and 1/ε∞ − 1/ε₀, as a mean over directions, is 0.0930. The longitudinal polar modes that screen most lie between 29 and 41 meV.", "Electrons, at Γ: the conductivity mass is 0.53, and α uses ⟨√m⟩² = 0.57, over 3 bands. Summed over the polar modes, α is 1.37, and with a mean phonon of 36 meV the length √(ħ/2mω) is 13.6 Å. The polaron is bound by 50.4 meV, and its mass is 0.69. By direction and band, the masses run from about 0.30 to 1.2 or more, so one mass stands for them only roughly.", "Holes, at a point near k = (0.13, 0.13, 0): the conductivity mass is 0.79, and α uses ⟨√m⟩² = 1.0. Summed over the polar modes, α is 1.77, and with a mean phonon of 37 meV the length √(ħ/2mω) is 10.1 Å. The polaron is bound by 67.3 meV, and its mass is 1.2. With the band's anisotropy, the coupling is taken to add to the polaron's mass as α = 2.31 would in a round band. By direction and band, the masses run from about 0.40 to 3.9 or more, so one mass stands for them only roughly.", "With so narrow a calculated gap, ε∞ and a light band's mass can be far off, and the polarons' values with them."]}, "run_times": {"this_property": ["r²SCAN+rVV10 finite-difference Γ-point phonons with their ground state (12 atoms, 108 k-points): 75 s on 16 vCPUs (Intel Xeon).", "r²SCAN DFPT permittivity and Born charges with their ground state (12 atoms, 108 k-points, 6×6×6 k-mesh for the density and further k-points of its own for the field's response): 35 s on 16 vCPUs (AMD EPYC).", "r²SCAN+rVV10 single point with band energies, 2 runs (12 atoms, 50 k-points): 8 s (bands at 56 k-points) and 12 s (bands at 197 k-points) on 16 vCPUs (Intel Xeon).", "r²SCAN+rVV10 single point with band energies (12 atoms, 50 k-points, bands at 1 k-point): 6 s on 4 vCPUs (Intel Xeon).", "Together these used 35 vCPU-minutes."]}}